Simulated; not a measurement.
{"formula": "Sr3Ag4In4", "space_group": "Immm", "property": "relaxed structure and formation energy", "method": {"name": "r²SCAN", "program": "dft", "known_error": "On alloys and other crystals with few anions or none in our tests, it missed measured formation enthalpies by 0.05 eV per atom and volumes by 1.5% on average. Its competing phases and elements may have used any of our builds. Put on one zero, their energies agreed within 0.13 meV per atom in nine of ten, but about one magnetic run in fifty ended in another state."}, "notes": ["A learned potential took the relaxation's first steps, and DFT finished it. No distortion of lower symmetry was looked for, except any that an order of spins or orbitals brings, so the crystal may be unstable against one.", "The hull is built from a list of measured and predicted phases of these elements, in the same method. Most of those were relaxed by a learned potential and then loosely by DFT, which in a few left the potential's cell as it was.", "In our tests the cohesive energies of 22 transition metals missed by 0.4 eV per atom on average, and a compound carries its elements' errors in proportion.", "The states at the Fermi level are averaged over about 0.1 eV.", "A label such as Sr1 counts that element's sites, in the structure's order.", "The formation energy is relative to fcc Sr (ferromagnetic in r²SCAN, unlike the real metal; the moments lower that metal by about 8 meV per Sr atom), fcc Ag and tetragonal In."], "caution": "Some of these results are doubtful; see the notes after them.", "structure": {"cell": {"a": 4.327, "b": 4.708, "c": 29.553}, "sites": [["Sr", "2a", 0, 0, 0], ["Sr", "4j", 0.5, 0, 0.3517], ["Ag", "4i", 0, 0, 0.4527], ["Ag", "4j", 0.5, 0, 0.1899], ["In", "4i", 0, 0, 0.2525], ["In", "4j", 0.5, 0, 0.096]], "relaxed_in": "r²SCAN", "before_relaxation": {"source": "a calculated one from the Alexandria database", "space_group": "Immm", "cell": {"a": 4.289, "b": 4.792, "c": 29.906}, "sites": [["Sr", "2a", 0, 0, 0], ["Sr", "4j", 0.5, 0, 0.3529], ["Ag", "4i", 0, 0, 0.4525], ["Ag", "4j", 0.5, 0, 0.1887], ["In", "4i", 0, 0, 0.2535], ["In", "4j", 0.5, 0, 0.0952]]}}, "values": {"formation_energy_eV_per_atom": -0.369, "energy_above_hull_meV_per_atom": 63, "cohesive_energy_eV_per_atom": 2.77, "band_gap_eV": 0.0, "states_at_fermi_level_per_eV_per_atom": 0.59, "unenhanced_sommerfeld_coefficient_mJ_per_K2_per_mol_of_atoms": 1.39, "density_g_per_cm3": 6.36, "volume_Å3_per_atom": 27.37, "magnetic_order": "none", "dimensions_of_bonding": 3, "is_polar": false, "nearest_neighbours_Å": {"Ag–In": 2.76, "Sr–Ag": 3.43}, "neighbours": {"Sr1": "8 Ag at 3.49 Å and 4 In at 3.57 Å", "Sr2": "6 Ag (4 at 3.43 and 2 at 3.69 Å) and 8 In (4 at 3.55, 2 at 3.64 and 2 at 3.88 Å)", "Ag1": "2 In at 2.76 Å, 1 Ag at 2.79 Å and 6 Sr (4 at 3.49 and 2 at 3.69 Å)", "Ag2": "5 In (1 at 2.78, 2 at 2.85 and 2 at 2.90 Å) and 4 Sr at 3.43 Å", "In1": "4 Ag (2 at 2.85 and 2 at 2.90 Å), 4 In at 3.20 Å and 4 Sr (2 at 3.64 and 2 at 3.88 Å)", "In2": "3 Ag (2 at 2.76 and 1 at 2.78 Å) and 6 Sr (4 at 3.55 and 2 at 3.57 Å)"}, "lowest_mixture_of_other_formulas": [{"formula": "SrIn2", "space_group": "P6_3/mmc", "share_of_atoms": 0.455, "formation_energy_eV_per_atom": -0.621, "structure_is_from": "the Materials Project"}, {"formula": "SrAg5", "space_group": "P6/mmm", "share_of_atoms": 0.364, "formation_energy_eV_per_atom": -0.181, "structure_is_from": "the Materials Project"}, {"formula": "SrAgIn", "space_group": "Imm2", "share_of_atoms": 0.182, "formation_energy_eV_per_atom": -0.459, "structure_is_from": "OQMD"}], "energy_above_that_mixture_meV_per_atom": 63}, "notes_on_the_results": {"notes": ["Another structure of this formula, one from Alexandria in space group Immm too but with its atoms arranged differently, lies 21 meV per atom below the crystal. That structure has a formation energy of −0.390 eV per atom and 26.3 Å³ per atom, and is listed with 11 atoms in its primitive cell. On its own mesh of k-points, that structure's gap is zero in r²SCAN.", "No lower state came from starting with parallel spins."]}, "run_times": {"relaxation_and_ground_state": ["The learned potential PET-MAD, first guess at the structure, which DFT may not use (11 atoms): 15 s on 4 vCPUs (AMD EPYC).", "r²SCAN single point, 5 runs (11 atoms): from 15 s (120 k-points, light settings) to 37 s (120 k-points, spin-polarised, light settings) on 4 vCPUs (Intel Xeon), summing to 2.5 min.", "r²SCAN relaxation (11 atoms, 144 k-points, 6 steps): 17 s on 16 vCPUs (Intel Xeon).", "r²SCAN single point with band energies (11 atoms, 144 k-points, bands at 156 k-points): 12 s on 16 vCPUs (AMD EPYC).", "Together these used 19 vCPU-minutes."]}}